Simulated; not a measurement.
{"formula": "Ca8N4S", "space_group": "F-43m", "property": "relaxed structure and formation energy", "method": {"name": "r²SCAN", "program": "dft", "known_error": "On compounds other than oxides and halides in our tests, it missed measured formation enthalpies by 0.06 eV per atom and volumes by 1.6% on average. Its competing phases and elements may have used any of our builds. Put on one zero, their energies agreed within 0.13 meV per atom in nine of ten, but about one magnetic run in fifty ended in another state."}, "notes": ["A learned potential took the relaxation's first steps, and DFT finished it. No distortion of lower symmetry was looked for, except any that an order of spins or orbitals brings, so the crystal may be unstable against one.", "The hull is built from a list of measured and predicted phases of these elements, in the same method. Most of those were relaxed by a learned potential and then loosely by DFT, which in a few left the potential's cell as it was.", "A label such as Ca1 counts that element's sites, in the structure's order.", "The formation energy is relative to fcc Ca, N₂ molecules and orthorhombic S₈.", "Our list of phases has no other structure of this formula, so none was compared."], "values": {"formation_energy_eV_per_atom": -1.104, "energy_above_hull_meV_per_atom": 55, "cohesive_energy_eV_per_atom": 4.09, "band_gap_eV": 1.01, "gap_is_direct": true, "least_direct_gap_eV": 1.01, "density_g_per_cm3": 2.33, "volume_Å3_per_atom": 22.45, "magnetic_order": "none", "dimensions_of_bonding": 3, "is_polar": false, "nearest_neighbours_Å": {"Ca–N": 2.46, "Ca–S": 2.64}, "neighbours": {"Ca1": "3 N at 2.46 Å and 1 S at 2.64 Å [CaN₃S tetrahedron, angles 100 to 118°]", "Ca2": "3 N at 2.46 Å [CaN₃, with angles of 97°]", "N": "6 Ca at 2.46 Å", "S": "4 Ca at 2.64 Å"}, "shortest_distances_of_other_pairs_Å": {"Ca–Ca": 3.14}, "lowest_mixture_of_other_formulas": [{"formula": "Ca2N", "space_group": "R-3m", "share_of_atoms": 0.462, "formation_energy_eV_per_atom": -0.897, "structure_is_from": "the Materials Project"}, {"formula": "Ca3N2", "space_group": "Ia-3", "share_of_atoms": 0.385, "formation_energy_eV_per_atom": -0.953, "structure_is_from": "the Materials Project"}, {"formula": "CaS", "space_group": "Fm-3m", "share_of_atoms": 0.154, "formation_energy_eV_per_atom": -2.461, "structure_is_from": "the Materials Project"}], "energy_above_that_mixture_meV_per_atom": 55}, "structure": {"cell": {"a": 10.53}, "sites": [["Ca", "16e", 0.1445, 0.1445, 0.1445], ["Ca", "16e", 0.6082, 0.6082, 0.6082], ["N", "16e", 0.376, 0.376, 0.376], ["S", "4a", 0, 0, 0]], "relaxed_in": "r²SCAN", "before_relaxation": {"source": "a calculated one from the Alexandria database", "space_group": "F-43m", "cell": {"a": 10.578}, "sites": [["Ca", "16e", 0.1442, 0.1442, 0.1442], ["Ca", "16e", 0.6085, 0.6085, 0.6085], ["N", "16e", 0.3762, 0.3762, 0.3762], ["S", "4a", 0, 0, 0]]}}, "notes_on_the_results": {"notes": ["Through its 3 N and 1 S, Ca1 shares edges with 3 Ca, and corners with 12 Ca (Ca–N/S–Ca 99 to 178°). Through its 3 N, Ca2 shares edges with 3 Ca, and corners with 9 Ca (Ca–N–Ca 99 to 178°).", "No moments survive from a start with parallel spins.", "The band gap is direct, at L.", "At its size, the gap in r²SCAN is typically 20 to 40% too narrow, by our tests, and can be under half the real one."]}, "run_times": {"relaxation_and_ground_state": ["The learned potential PET-MAD, first guess at the structure, which DFT may not use (13 atoms): 11 s on 4 vCPUs (AMD EPYC).", "r²SCAN single point, 2 runs (13 atoms): 12 s (5×5×5 k-mesh) and 14 s (3×3×3 k-mesh, spin-polarised) on 4 vCPUs (AMD EPYC).", "r²SCAN relaxation (13 atoms, 3×3×3 k-mesh, 5 steps): 16 s on 4 vCPUs (AMD EPYC).", "r²SCAN single point with band energies, 2 runs (13 atoms, 3×3×3 k-mesh): 12 s (bands at 3 k-points) and 19 s (bands at 22 k-points) on 4 vCPUs (AMD EPYC).", "Together these used 5.6 vCPU-minutes."]}}